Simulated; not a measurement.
{"formula": "Sc3AgN", "space_group": "P4/mbm", "property": "optical response and colour of a metal", "method": {"name": "r²SCAN", "program": "dft", "known_error": "In our tests on 21 metals, its reflectance near 633 nm missed the measured one by 4 percentage points in the median, but by 19 to 28 in copper, TiN and AuAl₂, and in an earlier test by 38 in VN."}, "notes": ["The spectrum is that of independent particles, without local fields or spin–orbit coupling. The free electrons' damping isn't calculated, but taken as 0.1 eV. The transitions between bands are smeared by 0.1 eV, and their lifetimes, which would smooth peaks and dips, are left out.", "A reflectance is a flat surface's at normal incidence, and the colour is that of its mirror reflection in daylight. They and ε are means over polarisations. The film is free-standing and has that mean ε, and the sunlight is AM1.5G. The sphere is far smaller than the wavelength, and a value for a range is a mean over photon energy. The dip is the lowest clear local minimum from 390 to 750 nm, and its place is only rough.", "r²SCAN puts the filled d bands of Ag too high, so any transitions from them begin too low, in a true metal by some tenths of an eV. These are the figures of the magnetic order that is given, and can change much with that order. The plasma energy and colour can be far off if the moments are false.", "The lowest plasmon is taken as the first energy at which ε₁ rises through zero with an ε₂ under 2, or under 5 if that zero is sharp. The strongest peak of energy loss can lie far higher. Over 8 eV ε₁ often grazes zero, so the plasmon can be many eV wide, and another zero could have counted. Its energy hasn't been tested against measurement."], "caution": "The crystal's structure or ground state is in some doubt; see the notes after the results.", "structure": {"cell": {"a": 6.22, "c": 4.457}, "sites": [["Sc", "2a", 0, 0, 0], ["Sc", "4h", 0.2216, 0.7216, 0.5], ["Ag", "2d", 0, 0.5, 0], ["N", "2b", 0, 0, 0.5]], "relaxed_in": "r²SCAN", "starting_structure": "a calculated one from the Alexandria database"}, "values": {"unscreened_plasma_energy_of_free_electrons_eV": 1.72, "least_unscreened_plasma_energy_over_polarisations_eV": 1.62, "polarisation_of_plasmon_and_onset": "along c", "lowest_plasmon_eV": 12.17, "interband_onset_eV": null, "reflectance_percent": {"450 nm": 38, "550 nm": 43, "633 nm": 42, "650 nm": 43}, "permittivity_at_633_nm": {"ε1": 4.8, "ε2": 13}, "dip_in_reflectance": {"wavelength_nm": 420, "reflectance_percent": 30}, "interband_ε2": {"0.5 eV": 29, "0.75 eV": 27, "1 eV": 20, "1.25 eV": 17, "1.5 eV": 11, "2 eV": 13, "3 eV": 7.4, "5 eV": 7.4}, "colour_CIELAB": {"L*": 72, "a*": -6, "b*": 4, "C*": 7}, "sunlight_absorbed_by_an_opaque_piece_percent": 55, "daylight_through_a_10_nm_film_percent": 32, "width_of_hyperbolic_range_eV": 0.0, "absorption_of_a_small_sphere_in_water_um2_per_um3": {"400 to 700 nm": 18, "700 to 1350 nm": 7.5}, "mean_interband_ε2_from_800_to_2500_nm": 21}, "ground_state": {"method": "r²SCAN", "program": "dft", "energy_above_hull_meV_per_atom": 23, "magnetic_order": "ferromagnetic", "kind_of_order_is_decided_in_this_method": false}, "notes_on_the_results": {"notes": ["The free electrons' plasma energy is 1.72 eV (1.6 across c and 1.9 along c). The plasmon is given for light polarised along c, where the crystal conducts best. That polarisation's ε₁ first rises through zero at 0.55 eV, but with an ε₂ of 31 that is too damped to count as a plasmon. The lowest zero that is sharp, or has little loss, is the plasmon at 12.17 eV.", "Up to 8 eV, the mean ε₂ of the transitions between bands has local peaks of 14 at 2.4 eV, 11 at 3.3 eV and 8.5 at 5.7 eV. For light polarised along c, the ε₂ of the transitions between bands is already over 1 at 0.3 eV, the lowest energy that is looked at, so no onset is given. A clear window, in which it stays under 1 just above the plasmon, is looked for only where the plasmon lies under 5 eV.", "At 633 nm, depending on the polarisation, it reflects 43% across c and 39% along c, a contrast of 4 points.", "Between 0.5 and 5 eV, a small sphere of it in water absorbs with its most prominent peak at 2.75 eV, where its cross-section for each volume is 32 μm² per μm³ and ε is −0.68 + 6.8i for the polarisation that absorbs most. By 5 eV that cross-section has risen further, to 46. The sphere's plasmon needs ε₁ near −3.5 and a small ε₂.", "From 3.51 eV to 3.70 eV, ε₁ is negative for one polarisation and positive for another, and that is the widest of several such stretches. But to count as hyperbolic it has to be larger in size than ε₂ in both, and no such range is 0.05 eV wide. Within that stretch it comes nearest at 3.60 eV, where ε is 0.73 + 9.2i across c and −0.44 + 8.2i along c.", "The remaining notes are on the crystal's structure and ground state.", "The crystal lies 23 meV per atom above another structure of this formula, one from OQMD in space group C2/m.", "The magnetic order is undecided, since the lowest states are too close to rank with confidence. DFT often gives a metal weak moments that the real one lacks, so this one's may not be real."]}, "run_times": {"this_property": ["r²SCAN single point with independent-particle optics (10 atoms, 504 k-points, 252-point k-mesh for the optics, 142 bands, k·p interpolation between the k-points, spin-polarised): 3.7 min on 4 vCPUs (Intel Xeon)."]}}